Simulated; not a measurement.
{"formula": "Co2P", "space_group": "Pm", "property": "magnetic ground state among collinear orders", "method": {"name": "r²SCAN", "program": "dft", "known_error": "On metals of V to Ni other than oxides and halides in our tests, it told rightly whether a magnet has a net moment or is an antiferromagnet in 82 of 96, made strong magnets' net moments 14% too large on average, and gave moments to 13 of 22 that have no magnetic order. Its competing phases and elements may have used one too. Put on one zero, their energies agreed within 0.13 meV per atom in nine of ten, but about one magnetic run in fifty ended in another state."}, "notes": ["The moments are spins alone, and a site's is that within a sphere whose radius is about 0.4 of its atom's shortest bond.", "A label such as Co4 counts that element's sites, in the structure's order.", "The crystal's structure is within 0.1 Å of space group P-6.", "r²SCAN puts the magnetic metals Cr, Fe and Co too low in energy beside many of their compounds, so one that has been made can seem unstable, most of all where that element is among its competing phases.", "Plain r²SCAN's moments in the antiferromagnetic metals that we tested were about right where the measured ones are large, but 1 to 2 μB too high where those are about 2 μB or less. Plain r²SCAN also gives moments, small or large, to many metals that have no magnetic order."], "caution": "Some of these results are doubtful; see the notes after them.", "structure": {"cell": {"a": 5.678, "b": 3.4, "c": 5.69, "beta": 119.65}, "sites": [["Co", "1a", 0, 0, 0], ["Co", "1a", 0.252, 0, 0.5182], ["Co", "1a", 0.5178, 0, 0.273], ["Co", "1b", 0.2833, 0.5, 0.8777], ["Co", "1b", 0.6391, 0.5, 0.6684], ["Co", "1b", 0.846, 0.5, 0.2411], ["P", "1a", 0.5895, 0, 0.9301], ["P", "1a", 0.9233, 0, 0.597], ["P", "1b", 0.2536, 0.5, 0.2601]], "relaxed_in": "r²SCAN", "starting_structure": "a calculated one from the Materials Project"}, "values": {"magnetic_order": "antiferromagnetic", "kind_of_order_is_decided_in_this_method": true, "net_moment_μB_per_formula_unit": 0.0, "site_moments_μB": {"Co4": [1.13, -1.13], "Co6": [1.1, -1.1], "Co5": [1.22, -1.22], "Co2": [0.33, -0.33], "Co3": [0.44, -0.44], "Co1": [0.19, -0.19]}, "list_of_orders_from_another_structure_or_filling": [{"order": "the ground state's order (spins opposed in 2/3 of the Co–Co pairs at 2.55 Å and 2/9 at 2.60 Å)", "energy_meV_per_magnetic_atom": -31}, {"order": "parallel spins with another filling of the orbitals", "energy_meV_per_magnetic_atom": -20}, {"order": "spins opposed in none of the Co–Co pairs at 2.55 Å and 2/9 at 2.60 Å", "energy_meV_per_magnetic_atom": -0.9}, {"order": "parallel spins", "energy_meV_per_magnetic_atom": 0}]}, "ground_state": {"method": "r²SCAN", "program": "dft", "energy_above_hull_meV_per_atom": 59}, "notes_on_the_results": {"notes": ["By their coarse meshes of k-points, the list's energies can be several meV off.", "The runs in the list of orders had another structure, spin state or filling of the orbitals than the ground state, so their energies don't measure the coupling of its spins.", "The crystal's relaxation began in space group P-62m with 9 atoms in the primitive cell, and didn't keep that symmetry.", "The crystal lies 59 meV per atom above another structure of this formula, one built by analogy with a form of Rh₂P, in space group Fm-3m.", "Another structure of this formula, a measured one (COD 9009202) in space group Pnma, lies 9 meV per atom below the crystal.", "Spins are parallel out to 3.18 Å, and opposed in all of the Co4–Co6 pairs at 3.22 Å and in all of the Co4–Co5 pairs at 3.24 Å. That leaves out the Co atoms with smaller moments. The spins form (100) layers 1.0 to 2.2 Å apart, three up and three down.", "This is the lowest state found from 18 collinear starts. The list's distances and energies, per magnetic atom, are from rougher runs with fewer k-points, on the structure to which parallel spins first relaxed. With the two compared states relaxed and with the full k-points, this state lies 16.1 meV per magnetic atom below parallel spins. The list leaves out further states, from +3.5 up. The atoms that count as magnetic here are half of the Co.", "By our own fit to the orders' energies, the couplings compete. So a non-collinear order, which this search leaves out, may be lower.", "Parallel spins gain 45 meV per magnetic atom when they are relaxed from this order's own structure. The comparison of the orders is with that state, on a finer k-mesh than the other final runs', on whose own mesh it lies 16.0 meV per magnetic atom above this one.", "The ground state's bands, in r²SCAN, touch or overlap only slightly, and that functional can close a real gap."]}}